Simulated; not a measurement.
{"reaction": "Ti(NMe2)3(StBu) → Ti(NMe2)3(SH) + Me2C=CH2", "what": "Loss of an alkene from StBu in (tert-butanethiolato)tris(dimethylamido)titanium, in the gas", "ligands": {"NMe2": "dimethylamido", "StBu": "tert-butanethiolato", "SH": "sulfanyl"}, "about": "Each species is calculated as one uncharged molecule in vacuum, in its lowest form found, whatever its form in a real solid, liquid or vapour. Molecules are chosen to fill series, and some have never been made.", "series": ["Loss of an alkene from StBu in M(NMe2)3(StBu), in the gas", "Loss of an alkene from X in Ti(NMe2)3X, in the gas"], "method": {"program": "The DFT code, in Gaussian basis sets, with all electrons and scalar relativity (X2C).", "structures": "Shapes, conformers and spins were searched with the learned potential OrbMol-v2. The lowest few of each spin were then relaxed in PBE0-D3(BJ), which also gave the harmonic vibrations. That used x2c-TZVPPall on C and H, and the energies' basis on other atoms.", "energies": "Single points on those structures, each with a search for lower electronic states, in x2c-TZVPPall (quadruple zeta from K on) with added diffuse functions, and with no counterpoise correction. Open shells are unrestricted, and so is a singlet where that lowers it. Each species has the spin that is lowest in ωB97M-V, which is the main method. ωB97M(2) is a double hybrid.", "CCSD(T)": "On restricted Hartree–Fock orbitals, in x2c-TZVPPall, plus MP2's change on going to x2c-QZVPPall with added diffuse functions. Hf to Hg instead have cc-pwCVTZ-PP and cc-pwCVQZ-PP, with core potentials. The valence is correlated, with any shells just under it, and the rest is frozen. It isn't extrapolated to a complete basis.", "thermal_terms": "An ideal gas at 1 bar, of rigid rotors with PBE0-D3(BJ)'s unscaled harmonic vibrations. The entropy of modes under about 100 cm⁻¹ is damped by Grimme's formula. Only one conformer counts, so entropies and free energies of floppy molecules are rough. All the methods share these terms, and the spin–orbit shift.", "charges_and_bond_orders": "Intrinsic charges and spin populations come from the DFT code's own form of intrinsic atomic orbitals, and bond orders are Wiberg–Mayer indices in similar orbitals.", "spin_orbit_coupling": "Only degenerate radicals' first-order lowering is counted, from their PBE0 orbitals, or for a free atom from the DFT code's built-in PBE atom."}, "check_against_measurements": "This kind of step is unchecked, as the check had no such case. On 16 measured enthalpies of reductive elimination (of H2, CH4, SiH4 or a halogen, mostly from groups 13 and 14), ωB97M-V is off by a mean of 11 kJ/mol (3.7%), and passes the marks that were set beforehand.", "check_of_the_search": "Of 139 random reactions that were searched again, with 2.5 times the effort and other random starts, 0 of 263 species and 2 of 32 saddles came out over 4 kJ/mol lower. The largest fall in a barrier was 41 kJ/mol (13%). The reaction enthalpies moved by a mean of 0.1 kJ/mol (0.04%). That leaves out 1 whose repeat hadn't ended.", "products_less_reactants": {"enthalpy_at_298_K_kJ_per_mol": {"ωB97M-V": 62.8, "PBE0-D3(BJ)": 71.4, "r²SCAN-D4": 62.9, "ωB97M(2)": 67.6, "CCSD(T)": 67.1}, "agreement": "The 5 values agree on its sign. They span 9 kJ/mol, or 14% of ωB97M-V's.", "its_parts_kJ_per_mol": {"ωB97M-V electronic energy": 78.5, "spin–orbit shift": 0.0, "PBE0-D3(BJ) zero-point energy": -18.5, "heating to 298 K": 2.9}, "PBE0-D3(BJ)_entropy_at_298_K_J_per_mol_K": 200, "ωB97M-V_Gibbs_energy_at_1_bar_kJ_per_mol": {"298 K": 3, "500 K": -39, "700 K": -81}, "D3(BJ)_dispersion's_part_of_PBE0's_value_kJ_per_mol": 25.4}, "barrier": {"path": "One step, in the reactant's spin, in which a hydrogen moves from the alkyl group's second carbon to the ligand's donor atom, whose bond to that group breaks. No other mechanism was searched, and one may be faster.", "no_result": "The learned potential OrbMol-v2 found a saddle point, but neither PBE0-D3(BJ) nor ωB97M-V gave one from it that joins these reactants and products. That doesn't show that there is none."}, "species": [{"species": "Ti(NMe2)3(StBu)", "name": "(tert-butanethiolato)tris(dimethylamido)titanium", "formula": "C10H27N3STi", "spin": "singlet", "starts_relaxed": {"by the learned potential": 40, "by DFT, until clearly higher": 2}, "in_PBE0-D3(BJ)": {"bonds_to_the_centre": [{"ligand": "NMe2", "count": 1, "distances_Å": {"Ti–N": 1.872}, "bond_order": 1.07, "relaxed_force_constant_N_per_m": 333, "ligand's_intrinsic_charge_e": -0.23}, {"ligand": "NMe2", "count": 2, "distances_Å": {"Ti–N": 1.892}, "bond_order": 1.0, "relaxed_force_constant_N_per_m": 307, "ligand's_intrinsic_charge_e": -0.29}, {"ligand": "StBu", "count": 1, "distances_Å": {"Ti–S": 2.345}, "bond_order": 0.85, "relaxed_force_constant_N_per_m": 156, "ligand's_intrinsic_charge_e": -0.43}], "angles_degrees": {"N–Ti–N": [108, 109, 110], "N–Ti–S": [100, 111, 117]}, "centre's_charge_e": {"intrinsic": 1.23, "Bader": 2.04}, "dipole_moment_D": 2.36, "highest_filled_level_eV": -5.93, "orbital_gap_eV": 5.03, "zero_point_energy_kJ_per_mol": 969.2, "entropy_at_298_K_J_per_mol_K": 655, "strongest_harmonic_infrared_bands_[cm⁻¹,km/mol]": [[990, 358], [1296, 136], [2976, 501], [2985, 136], [3014, 159]], "atoms_Å": "Ti 0.000 0.000 0.000; C -0.416 2.932 -0.604; N -0.321 1.820 0.300; C -0.376 2.201 1.691; H -0.361 2.588 -1.637; H -1.366 3.467 -0.475; H 0.393 3.655 -0.436; H 0.436 2.894 1.946; H -0.264 1.326 2.339; H -1.330 2.686 1.938; C -1.384 -2.472 0.510; N -1.407 -1.046 0.711; C -2.547 -0.622 1.480; H -0.520 -2.773 -0.089; H -2.284 -2.816 -0.020; H -1.333 -3.019 1.461; H -2.550 -1.073 2.482; H -2.555 0.462 1.594; H -3.487 -0.914 0.989; C 1.188 0.268 -2.590; N 0.089 -0.314 -1.857; C -0.772 -1.107 -2.691; H 0.829 0.943 -3.380; H 1.803 -0.506 -3.071; H 1.841 0.837 -1.925; H -1.605 -1.509 -2.114; H -1.191 -0.508 -3.512; H -0.230 -1.947 -3.148; C 4.272 -1.813 1.276; C 2.794 -1.929 0.925; C 2.648 -2.510 -0.473; C 2.092 -2.805 1.952; S 2.112 -0.215 0.997; H 4.795 -1.179 0.558; H 4.736 -2.804 1.265; H 4.404 -1.381 2.269; H 1.601 -2.595 -0.769; H 3.095 -3.509 -0.512; H 3.151 -1.879 -1.208; H 2.529 -3.809 1.951; H 1.028 -2.894 1.736; H 2.196 -2.384 2.953"}}, {"species": "Ti(NMe2)3(SH)", "name": "tris(dimethylamido)(sulfanyl)titanium", "formula": "C6H19N3STi", "spin": "singlet", "starts_relaxed": {"by the learned potential": 32, "by DFT, until clearly higher": 2}, "in_PBE0-D3(BJ)": {"bonds_to_the_centre": [{"ligand": "NMe2", "count": 2, "distances_Å": {"Ti–N": 1.871}, "bond_order": 1.07, "relaxed_force_constant_N_per_m": 335, "ligand's_intrinsic_charge_e": -0.24}, {"ligand": "NMe2", "count": 1, "distances_Å": {"Ti–N": 1.881}, "bond_order": 1.03, "relaxed_force_constant_N_per_m": 326, "ligand's_intrinsic_charge_e": -0.27}, {"ligand": "SH", "count": 1, "distances_Å": {"Ti–S": 2.363}, "bond_order": 0.81, "relaxed_force_constant_N_per_m": 156, "ligand's_intrinsic_charge_e": -0.47}], "angles_degrees": {"N–Ti–N": [108, 109, 111], "N–Ti–S": [105, 112, 113]}, "centre's_charge_e": {"intrinsic": 1.24, "Bader": 2.05}, "dipole_moment_D": 3.2, "highest_filled_level_eV": -6.23, "orbital_gap_eV": 5.4, "zero_point_energy_kJ_per_mol": 667.4, "entropy_at_298_K_J_per_mol_K": 566, "strongest_harmonic_infrared_bands_[cm⁻¹,km/mol]": [[988, 367], [1299, 146], [2979, 501], [2986, 100], [3019, 130]], "atoms_Å": "Ti 0.000 0.000 0.000; C -1.812 -0.052 2.427; N -0.706 0.465 1.669; C -0.048 1.585 2.302; H -2.579 0.716 2.592; H -1.485 -0.405 3.415; H -2.271 -0.891 1.905; H 0.769 1.960 1.677; H 0.375 1.304 3.276; H -0.742 2.419 2.461; C -0.523 -2.813 -0.959; N -0.958 -1.474 -0.669; C -2.340 -1.242 -1.015; H 0.522 -2.945 -0.680; H -0.631 -3.050 -2.027; H -1.116 -3.552 -0.402; H -3.010 -1.906 -0.451; H -2.628 -0.210 -0.800; H -2.521 -1.413 -2.084; C 2.704 -0.538 1.275; N 1.805 -0.496 0.156; C 2.444 -0.784 -1.105; H 3.521 0.189 1.165; H 2.172 -0.316 2.200; H 3.162 -1.531 1.379; H 3.231 -0.055 -1.340; H 1.719 -0.757 -1.926; H 2.897 -1.785 -1.107; S -0.302 1.918 -1.346; H 0.426 1.463 -2.380"}}, {"species": "Me2C=CH2", "name": "isobutene", "formula": "C4H8", "smiles": "C=C(C)C", "spin": "singlet"}], "run_times": ["search over shapes, conformers and spins, with the learned potential OrbMol-v2, 3 runs (12 to 42 atoms): 18 to 624 s each on 4 vCPUs (AMD EPYC, Intel Xeon).", "PBE0-D3(BJ) relaxations and vibrations, in the DFT code, 2 runs (30 to 42 atoms): 508 to 1,059 s each on 16 vCPUs (AMD EPYC, Intel Xeon).", "single points in four functionals, with PBE0's charges and bond orders, in the DFT code, 2 runs (30 to 42 atoms): 211 to 348 s each on 16 vCPUs (AMD EPYC).", "PBE0-D3(BJ) relaxations and vibrations, in the DFT code (12 atoms): 16 s on 4 vCPUs (AMD EPYC).", "single points in four functionals, with PBE0's charges and bond orders, in the DFT code (12 atoms): 53 s on 4 vCPUs (AMD EPYC).", "CCSD(T) in a triple-zeta basis, and MP2 in a quadruple-zeta one, in the DFT code, 2 runs (30 to 42 atoms): 57 to 189 s each on one H200.", "CCSD(T) in a triple-zeta basis, and MP2 in a quadruple-zeta one, in the DFT code (12 atoms): 16 s on 8 vCPUs (AMD EPYC).", "search for the saddle point, with the learned potential OrbMol-v2 (42 atoms): 3,354 s on 4 vCPUs (AMD EPYC).", "PBE0-D3(BJ) saddle search and vibrations, in the DFT code (42 atoms): 192 s on 16 vCPUs (AMD EPYC).", "ωB97M-V saddle search, relaxations and vibrations, in the DFT code (42 atoms): 3,716 s on 32 vCPUs (AMD EPYC)."]}